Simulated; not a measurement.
{"formula": "Tl2Zr(AsO4)2", "space_group": "P-3", "property": "elastic stiffness", "method": {"name": "r²SCAN, from the stresses under strains of about 1% with the atoms relaxed, at 0 K", "program": "dft", "known_error": "In our tests of r²SCAN on semiconductors and insulators without moments, the bulk modulus was typically 6% from the measured one (167 crystals), and the shear modulus 4%, mostly too high (57)."}, "notes": ["The constants are the independent ones, in Voigt's notation, with x along a and y in the plane of a and b.", "The first three moduli are a polycrystal's, as Hill's means of Reuss's and Voigt's bounds, and they give the sound speeds and the Debye temperature. The hydrostatic bulk modulus is a single crystal's, in the limit of zero pressure. The minimum conductivity is Cahill's estimate of what vibrations alone would carry in the same solid fully disordered, at high temperature, and isn't the crystal's.", "An elastically stable crystal can still have unstable vibrations.", "The values leave out spin–orbit coupling.", "The remaining notes are on the crystal's structure and ground state.", "The gap in r²SCAN is typically 20 to 30% too narrow, by our tests.", "With spin–orbit coupling a gap in r²SCAN is usually too narrow, so it needn't be nearer the real one than the gap without."], "caution": "Some of these results are doubtful; see the notes after them.", "values": {"bulk_modulus_GPa": 40.7, "shear_modulus_GPa": 10.4, "young_modulus_GPa": 28.7, "poisson_ratio": 0.38, "elastically_stable": true, "elastic_constants_GPa": {"C11": 62.4, "C12": 14.1, "C13": 38.3, "C33": 81.7, "C44": 3.5, "C14": -0.3, "C15": -1.1}, "density_g_per_cm3": 5.51, "hydrostatic_bulk_modulus_GPa": 38.2, "bulk_modulus_bounds_GPa": [38.2, 43.1], "shear_modulus_bounds_GPa": [6.8, 14.0], "universal_anisotropy_index": 5.4, "bulk_over_shear_modulus": 3.92, "young_moduli_along_x_y_z_GPa": [43.8, 43.8, 43.3], "linear_compressibilities_along_x_y_z_per_TPa": [13.1, 13.1, -0.03], "longitudinal_sound_speed_km_per_s": 3.14, "transverse_sound_speed_km_per_s": 1.37, "mean_sound_speed_km_per_s": 1.55, "debye_temperature_K": 176, "minimum_lattice_thermal_conductivity_W_per_m_K": 0.48}, "structure": {"cell": {"a": 5.315, "c": 9.58}, "sites": [["Tl", "2d", "1/3", "2/3", 0.3582], ["Zr", "1a", 0, 0, 0], ["As", "2d", "1/3", "2/3", 0.8143], ["O", "2d", "1/3", "2/3", 0.64], ["O", "6g", 0.0604, 0.3449, 0.8728]], "relaxed_in": "r²SCAN", "starting_structure": "a calculated one, made by putting other elements into a structure from the Materials Project or the Crystallography Open Database and relaxing it with the learned potential PET-OMat"}, "ground_state": {"method": "r²SCAN", "program": "dft", "energy_above_hull_meV_per_atom": 18, "magnetic_order": "none"}, "notes_on_the_results": {"notes": ["The crystal is so anisotropic that its polycrystal's shear modulus, and what follows from that, is only a rough guide."]}, "run_times": {"this_property": ["r²SCAN relaxation in a fixed cell for the elastic constants, 5 runs (13 atoms, 75 k-points): from 6 s (1 step) to 26 s (6 steps) on 16 vCPUs, summing to 70 s."]}}